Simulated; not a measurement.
{"formula": "MnFe5Ge3", "space_group": "P-31m", "property": "magnetic moments under pressure", "method": {"name": "r²SCAN, from cells of slightly less and more volume with the shape and atoms relaxed, at 0 K", "program": "dft", "known_error": "In our tests of r²SCAN on three strongly magnetic metals, the net moment's fall with pressure was within 12% of the measured one in two of them, but three times too small in YFe₂, and in 29 crystals whose d ln m/d ln V was 1 or more, another meta-GGA found no magnetic order in half, and typically differed by a factor of two in the rest."}, "notes": ["The remaining notes are on the crystal's structure and ground state.", "r²SCAN puts the magnetic metals Cr, Fe and Co too low in energy beside many of their compounds, so one that has been made can seem unstable, most of all where that element is among its competing phases.", "r²SCAN can give a metal moments that are too large, or that the real one lacks, and can choose the wrong order."], "caution": "The crystal's structure or ground state is in some doubt; see the notes after the results.", "values": {"log_moment_slope_with_log_volume": 1.15, "hydrostatic_bulk_modulus_GPa": 112}, "structure": {"cell": {"a": 7.124, "c": 5.147}, "sites": [["Mn", "1a", 0, 0, 0], ["Mn", "1b", 0, 0, 0.5], ["Fe", "2c", "1/3", "2/3", 0], ["Fe", "2d", "1/3", "2/3", 0.5], ["Fe", "6k", 0.3371, 0, 0.1997], ["Ge", "6k", 0.3334, 0, 0.7191]], "relaxed_in": "r²SCAN", "starting_structure": "a calculated one from the Alexandria database"}, "ground_state": {"method": "r²SCAN", "program": "dft", "energy_above_hull_meV_per_atom": 106, "magnetic_order": "ferrimagnetic", "kind_of_order_is_decided_in_this_method": false}, "notes_on_the_results": {"notes": ["With 2% less and more volume (steps of 0.02 in ln V), and the shape and atoms relaxed, in the same magnetic order, the pressure changes by +2.43 and −2.06 GPa, which is a bulk modulus of 112 GPa. Each 1% of volume changes a by 0.23% and c by 0.54%.", "The integral of the spin density's size, which is 1.82 μB per atom, changes by −2.27% when squeezed and by +2.32% when stretched, so d ln m/d ln V is 1.15. The net moment changes by −0.301 and +0.353 μB per formula unit.", "The remaining notes are on the crystal's structure and ground state.", "The magnetic order is undecided, since the runs disagree on how the lowest states rank."]}, "run_times": {"this_property": ["r²SCAN relaxation in a fixed cell, 7 runs (18 atoms, 490 k-points, spin-polarised): from 44 s (2 steps) to 67 s (4 steps) on 16 vCPUs (AMD EPYC), summing to 6.7 min."]}}